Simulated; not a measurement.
{"formula": "NbCr2", "space_group": "Fd-3m", "property": "relaxed structure and ground state", "method": {"name": "PBE+D3", "program": "dft", "in_general": "The crystal is relaxed with density functional theory in a plane-wave PAW code, using PBE+D3, with spin. That is PBE, a GGA functional, with the D3(BJ) correction for dispersion forces. DFT starts from a learned potential's guess (PET-MAD or PET-OMat) where that lies near the starting structure, and from the starting structure too where the guess goes far. A few collinear magnetic orders are tried wherever a moment survives, and the relaxation keeps the starting symmetry unless such an order lowers it. All this is at 0 K, for perfectly ordered crystals, without zero-point energy, spin–orbit coupling or a Hubbard U."}, "values": {"volume_Å3_per_atom": 13.55, "density_g_per_cm3": 8.04, "formation_energy_eV_per_atom": -0.028, "band_gap_eV": 0.0, "magnetic_order": "none"}, "structure": {"origin_choice": 2, "cell": {"a": 6.878}, "sites": [["Nb", "8a", 0.125, 0.125, 0.125], ["Cr", "16d", 0.5, 0.5, 0.5]], "relaxed_in": "PBE+D3", "starting_structure": "a measured one from the Crystallography Open Database", "before_relaxation": {"space_group": "Fd-3m", "origin_choice": 2, "cell": {"a": 6.974}, "sites": [["Nb", "8a", 0.125, 0.125, 0.125], ["Cr", "16d", 0.5, 0.5, 0.5]]}}, "measured": ["Measured at an unlisted temperature: a = 6.974 Å (Izvestiya Akademii Nauk SSSR, Neorganicheskie Materialy 1, 2205, 1965; COD 1524739). The relaxed volume is 4.1% smaller."], "notes_on_the_results": {"notes": ["Relaxed NbCr₂: space group Fd-3m, 6 atoms in the primitive cell, 13.55 Å³ per atom, 8.04 g/cm³", "Neighbours: Nb has 12 Cr at 2.85 Å and 4 Nb at 2.98 Å. Cr has 6 Cr at 2.43 Å and 6 Nb at 2.85 Å [icosahedron].", "Formation energy: −0.028 eV per atom, from bcc Nb (space group Im-3m) and antiferromagnetic bcc Cr (space group Im-3m).", "Magnetism: no moments. No lower state came from starting with parallel or opposed spins.", "Band gap (PBE+D3): none, so it is a metal. The density of states at the Fermi level, averaged over about 0.1 eV, is 1.21 per eV per atom."]}, "run_times": {"this_calculation": ["PBE+D3 single point, 19 runs: from 2 s (6 atoms, 7×7×7 k-mesh, light settings) to 60 s (12 atoms, 216 k-points, spin-polarised, light settings) on 4 vCPUs, summing to 5.9 min.", "PBE+D3 relaxation (6 atoms, 8×8×8 k-mesh, 5 steps): 13 s on 4 vCPUs (Intel Xeon).", "PBE+D3 single point with band energies (6 atoms, 8×8×8 k-mesh, bands at 108 k-points): 8 s on 4 vCPUs (Intel Xeon).", "s-dftd3, D3 dispersion energies at several volumes (6 atoms): 1 s on 4 vCPUs (AMD EPYC).", "Together these used 25 vCPU-minutes."]}}